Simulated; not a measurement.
{"formula": "Sc4CoNi2Au", "space_group": "R-3m", "property": "magnetic ordering temperature, exchange couplings and magnons", "method": {"name": "r²SCAN linear response, with a classical Monte Carlo", "program": "The DFT code and UppASD 6.0.2"}, "notes": ["The spins are turned slightly, with all the electrons free to relax, and the energy is mapped on E = −Σ J e·e over pairs of unit vectors, so a positive J favours parallel spins.", "The Curie–Weiss temperature is much rougher than an ordering temperature, and can have the wrong sign where couplings compete.", "A coupling's neighbours are the number of such pairs that an atom of its first site has, on average.", "An element's sites are numbered as they come in the structure.", "The values leave out spin–orbit coupling.", "The remaining notes are on the crystal's structure and ground state.", "r²SCAN puts the magnetic metals Cr, Fe and Co too low in energy beside many of their compounds, so one that has been made can seem unstable, most of all where that element is among its competing phases.", "r²SCAN can give a metal moments that are too large, or that the real one lacks, and can choose the wrong order."], "caution": "Some of these results are doubtful; see the notes after them.", "values": {"neel_temperature_K": 410, "mean_field_temperature_K": 444, "curie_weiss_temperature_K": -96, "model_keeps_the_order": true, "magnon_bandwidth_meV": 289, "mean_spins_with_what_they_induce_μB": {"Co": 0.93}, "chief_couplings": [{"pair": "Co–Co", "distance_Å": 4.54, "neighbours": 6, "spins": "parallel", "J_meV": 6.3}, {"pair": "Co–Co", "distance_Å": 7.87, "neighbours": 6, "spins": "parallel", "J_meV": -0.42}, {"pair": "Co–Co", "distance_Å": 7.92, "neighbours": 6, "spins": "opposed", "J_meV": -0.63}, {"pair": "Co–Co", "distance_Å": 10.2, "neighbours": 12, "spins": "opposed", "J_meV": -2.22}, {"pair": "Co–Co", "distance_Å": 12.89, "neighbours": 6, "spins": "opposed", "J_meV": -6.79}, {"pair": "Co–Co", "distance_Å": 13.63, "neighbours": 6, "spins": "parallel", "J_meV": 1.5}, {"pair": "Co–Co", "distance_Å": 19.83, "neighbours": 6, "spins": "opposed", "J_meV": -0.53}, {"pair": "Co–Co", "distance_Å": 19.83, "neighbours": 12, "spins": "opposed", "J_meV": 0.04}]}, "structure": {"cell": {"a": 4.545, "c": 22.425}, "sites": [["Sc", "6c", 0, 0, 0.1198], ["Sc", "6c", 0, 0, 0.3712], ["Co", "3a", 0, 0, 0], ["Ni", "6c", 0, 0, 0.253], ["Au", "3b", 0, 0, 0.5]], "relaxed_in": "r²SCAN", "starting_structure": "a calculated one from the Alexandria database"}, "ground_state": {"method": "r²SCAN", "program": "dft", "energy_above_hull_meV_per_atom": 31, "magnetic_order": "antiferromagnetic"}, "notes_on_the_results": {"notes": ["In this calculation it is a metal. The moments on Sc1 (0.14 μB), Sc2 (0.24 μB) and Ni (0.38 μB) count as induced, and not as spins. Induced moments are by Hirshfeld's partitioning.", "All of one atom's couplings add up to: Co +115 meV. In such a sum each counts as positive where it favours this order. The model fades them out between 12 and 24 Å, and each sum is of the faded ones, though the chief couplings are given whole. In the model, parallel spins lie 70 meV per spin above this order, with the structure held.", "In the model this order is stable against every small turn, so no spiral, canting or other order lies lower.", "Moments this small change their size as they turn, which the model leaves out, so the temperatures may be wrong by a factor of two or more.", "The magnons are from linear spin-wave theory without anisotropy, and long waves travel at 170 km/s. But the long waves depend too much on distant couplings for that to be given as a value. The higher magnons would be broadened by the electrons' spin flips. The model holds these small moments at a fixed size, so its magnons may be far off.", "The response is on a k-mesh of 432 points, with a smearing of 0.1 eV.", "A metal's distant couplings converge slowly. In our test on 142 metals of up to 16 atoms, by the force theorem, a k-mesh 1.5 times as fine, with the couplings faded out by 36 Å, changed the mean-field temperature by a median 1%. It changed those stiffnesses and magnon speeds that we would give as values by a median 3%, and one in ten by over 14%, and it reversed the order's stability against small turns in 9 of the metals."]}, "run_times": {"this_property": ["r²SCAN single point (16 atoms, 100 k-points, spin-polarised, light settings): 17 s on 4 vCPUs (AMD EPYC).", "r²SCAN single point with exchange couplings (16 atoms, 432 k-points, spin-polarised): 13 min on 16 vCPUs (Intel Xeon).", "UppASD, classical Heisenberg Monte Carlo temperature scan with the model's ground state and spin waves (2 spins and 428 couplings per cell, supercells of some thousands of spins): 6.9 min on 2 vCPUs (Intel Xeon).", "Together these used 3.7 vCPU-hours."]}}